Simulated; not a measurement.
{"material": "amorphous Si₀.₇Ba₀.₃O₁.₀₃N₀.₄₄ on monolayer MoSe₂", "family": "amorphous insulators on monolayer channels", "design": {"channel": "MoSe2", "host": "Si", "guest": "Ba", "share": 0.3, "nitrogen": 0.3}, "what": "one periodic stack of amorphous Si₀.₇Ba₀.₃O₁.₀₃N₀.₄₄ and monolayer MoSe₂, with two interfaces", "formula": "Ba16Mo12H8N24O58Se24Si37", "method": "A stack is periodic, with one perfect trigonal prismatic sheet of 12 formula units between the two faces of a film of the insulator. The film was melted and quenched alone by the learned potential PET-MAD, with every mass set to 25 u, and four hydrogens on each face, which extra anions balance (two H₂O in an oxide). Restraints kept it within 21 Å, the anions apart, and each hydrogen on an anion near its face. That potential, with D3's dispersion, laid the sheet on the film and set the stack's height. Then r²SCAN+rVV10 relaxed its atoms for up to about eight steps at Γ, and r²SCAN at one other k-point lined up the sheet and the film's middle by the potentials at their atoms. The insulator's edges are medians over 6 cells of the glass alone, which PET-MAD quenched and r²SCAN relaxed. They are from PBE0 with 1/ε∞ of exact exchange, in one snapshot of PET-MAD's zero-point and 300 K vibrations. The sheet is cut from the 2H crystal, as r²SCAN+rVV10 relaxes that. Its edges are the free sheet's in HSE06, each moved as spin–orbit coupling moves r²SCAN's. The code is our DFT code, but for the crystal, the spin–orbit shifts and the glass's ε∞, which are VASP's.", "check_against_measurements": {"summary": "This method failed its check, against 20 barriers for holes by photoemission on MoS₂ and WS₂ of one or more layers. A change of insulator was 1.31 eV off (root mean square), where 0.5 was allowed and predicting no change gives 1.28. The values were 1.0 eV off, and the worst, one each of TiO₂ and ZnO, 2.5 eV. Three changes of channel on silica were 0.95 eV off, against 0.57. Six conduction edges by internal photoemission were from 0.4 eV too low to 1.4 eV too high. These figures are from before hydrogen was tethered to the anions in the melt. The channel's gap, which the barrier for electrons subtracts, is unchecked, as are the density, the permittivity and the bonds.", "properties": {}}, "caveats": ["The barriers rest on the dipoles of the film's faces, which the potential and the assumed amount of hydrogen set, and the standard errors leave that out. The potential feels no long-range field, and nothing keeps a film unpolarised. So a stack's barriers are for the film's middle, between faces whose own can differ by 2 eV. An insulator that is grown on a sheet may meet it quite differently, and its screening of the sheet's gap isn't included.", "A stack has a gap if r²SCAN gives it over 0.3 eV at its one k-point. The others are averaged in, and the mean is unsound if they are the majority.", "By our own rule, a cell is partly crystallised if its cations' strongest Bragg peak is over half a perfect crystal's. Glassy ones have 0.15 to 0.4 of it, and some lie between.", "The hybrid's gaps of these glasses can miss those of real films by about 2 eV either way. Silica's is 9.9 eV against a measured 8.9 (Afanas'ev and Stesmans, 2000).", "The quick quench leaves defects in some films, such as molecules of water, or silicon with under four anions."], "this_stack": {"electron_barrier_ev": 1.765, "hole_barrier_ev": 1.952, "r2scan_gap_at_one_k_point_ev": 1.448}, "mean_of_all_stacks": {"electron_barrier_ev": 2.381, "hole_barrier_ev": 1.336, "percent_with_a_gap": 68.75}, "partly_crystallised": false, "strongest_bragg_peak_of_the_cations": 0.179, "closest_pair_across_without_hydrogen": {"atoms": "Se–O", "angstrom": 2.86}, "hydrogens_on_no_anion": 0, "oxygens_with_two_or_more_hydrogens": 0, "silicons_with_under_four_anions": 0, "quench_ps": 14.7, "structure_from_learned_potential": {"lattice_angstrom": [[11.46, 0.0, 0.0], [-5.73, 9.924, 0.0], [0.0, 0.0, 27.216]], "sites_fractional": [["Mo", 0.1543, 0.6725, 0.0706], ["Se", 0.8223, 0.3383, 0.0092], ["Se", 0.819, 0.3381, 0.1307], ["Mo", 0.3219, 0.0051, 0.0693], ["Se", 0.9896, 0.6715, 0.0084], ["Se", 0.9868, 0.6729, 0.1304], ["Mo", 0.1569, 0.1727, 0.0697], ["Se", 0.8222, 0.8389, 0.0075], ["Se", 0.8231, 0.8385, 0.1287], ["Mo", 0.3225, 0.5043, 0.0705], ["Se", 0.9898, 0.1735, 0.0091], ["Se", 0.9878, 0.1698, 0.1301], ["Mo", 0.4889, 0.8396, 0.0688], ["Se", 0.1543, 0.5043, 0.0119], ["Se", 0.1549, 0.5054, 0.1317], ["Mo", 0.488, 0.3378, 0.0691], ["Se", 0.1566, 0.0066, 0.0085], ["Se", 0.1546, 0.0046, 0.1302], ["Mo", 0.6557, 0.6731, 0.0685], ["Se", 0.322, 0.3395, 0.0086], ["Se", 0.3233, 0.3382, 0.1312], ["Mo", 0.8214, 0.0049, 0.0688], ["Se", 0.4862, 0.6697, 0.0089], ["Se", 0.4902, 0.6751, 0.1292], ["Mo", 0.6543, 0.1705, 0.0692], ["Se", 0.3199, 0.8368, 0.0086], ["Se", 0.323, 0.8397, 0.1304], ["Mo", 0.8225, 0.506, 0.0693], ["Se", 0.4882, 0.1711, 0.0083], ["Se", 0.4887, 0.1712, 0.1296], ["Mo", 0.9895, 0.839, 0.0686], ["Se", 0.6553, 0.5049, 0.0081], ["Se", 0.6557, 0.5071, 0.1286], ["Mo", 0.9869, 0.3372, 0.071], ["Se", 0.655, 0.005, 0.0077], ["Se", 0.6555, 0.0048, 0.1299], ["O", 0.969, 0.9675, 0.7817], ["O", 0.9001, 0.521, 0.2377], ["Si", 0.4944, 0.5624, 0.7069], ["Ba", 0.5453, 0.9424, 0.6192], ["O", 0.3004, 0.7221, 0.7464], ["O", 0.5761, 0.2127, 0.7466], ["O", 0.6081, 0.1366, 0.4841], ["N", 0.9655, 0.7418, 0.3149], ["O", 0.9433, 0.9352, 0.6836], ["Ba", 0.3146, 0.7318, 0.3037], ["N", 0.6398, 0.5986, 0.6775], ["O", 0.6354, 0.356, 0.5293], ["N", 0.4836, 0.0101, 0.33], ["Si", 0.3686, 0.455, 0.8058], ["Si", 0.8279, 0.763, 0.324], ["N", 0.4343, 0.4732, 0.865], ["O", 0.7093, 0.5966, 0.5857], ["Ba", 0.2007, 0.5135, 0.6499], ["N", 0.484, 0.4922, 0.7627], ["O", 0.5139, 0.9547, 0.7194], ["O", 0.7108, 0.8448, 0.2297], ["N", 0.9091, 0.7024, 0.7857], ["O", 0.7468, 0.7897, 0.8317], ["O", 0.5039, 0.1853, 0.409], ["O", 0.7317, 0.9988, 0.5546], ["Ba", 0.8128, 0.3121, 0.4075], ["O", 0.3044, 0.3159, 0.5212], ["O", 0.9537, 0.0964, 0.2464], ["O", 0.3649, 0.4574, 0.6745], ["Si", 0.7029, 0.2524, 0.5246], ["N", 0.072, 0.5764, 0.5542], ["Si", 0.4382, 0.121, 0.3521], ["Ba", 0.1198, 0.8063, 0.7095], ["O", 0.2244, 0.2813, 0.3721], ["O", 0.8501, 0.9168, 0.3147], ["N", 0.8644, 0.3419, 0.5103], ["N", 0.7247, 0.1656, 0.6752], ["Si", 0.6349, 0.3393, 0.2967], ["Si", 0.6142, 0.6997, 0.2579], ["O", 0.2106, 0.7597, 0.6299], ["O", 0.9682, 0.2433, 0.8143], ["Si", 0.7592, 0.2758, 0.6316], ["O", 0.0431, 0.1852, 0.7267], ["Si", 0.4396, 0.6939, 0.5312], ["O", 0.7098, 0.2454, 0.3009], ["Si", 0.0854, 0.2916, 0.7727], ["Ba", 0.9967, 0.0535, 0.409], ["Ba", 0.018, 0.4438, 0.8983], ["O", 0.7555, 0.7884, 0.7379], ["N", 0.1247, 0.9274, 0.4513], ["N", 0.7577, 0.7071, 0.3791], ["Si", 0.3107, 0.1915, 0.5485], ["O", 0.3257, 0.5468, 0.5099], ["Si", 0.23, 0.9212, 0.4088], ["Si", 0.387, 0.5987, 0.8786], ["Si", 0.0365, 0.6849, 0.3611], ["Si", 0.471, 0.8069, 0.7425], ["Ba", 0.2065, 0.1774, 0.2823], ["Si", 0.6791, 0.721, 0.5829], ["O", 0.7591, 0.7969, 0.5329], ["O", 0.3452, 0.7462, 0.5581], ["O", 0.4902, 0.7097, 0.7038], ["Si", 0.8476, 0.8073, 0.7863], ["Si", 0.2095, 0.5912, 0.7831], ["N", 0.6483, 0.1918, 0.5828], ["Si", 0.9012, 0.5766, 0.2905], ["Si", 0.0057, 0.6872, 0.8291], ["O", 0.5532, 0.8287, 0.7919], ["N", 0.6236, 0.3844, 0.2366], ["O", 0.6665, 0.469, 0.4259], ["Si", 0.6507, 0.086, 0.3193], ["Si", 0.0355, 0.0361, 0.7288], ["O", 0.0258, 0.333, 0.3695], ["O", 0.1483, 0.3534, 0.4542], ["Si", 0.6414, 0.1249, 0.7286], ["Si", 0.5797, 0.301, 0.5864], ["O", 0.7059, 0.0304, 0.2748], ["Ba", 0.6046, 0.8412, 0.3949], ["O", 0.919, 0.3456, 0.6104], ["O", 0.126, 0.4455, 0.7507], ["O", 0.2851, 0.5412, 0.3867], ["O", 0.2754, 0.5605, 0.9189], ["O", 0.9182, 0.5849, 0.8714], ["Si", 0.7288, 0.5523, 0.6427], ["O", 0.7364, 0.1129, 0.7702], ["Ba", 0.1882, 0.6428, 0.4544], ["O", 0.5209, 0.5662, 0.2242], ["Ba", 0.683, 0.4416, 0.8166], ["Si", 0.1729, 0.3823, 0.3907], ["N", 0.7566, 0.4812, 0.3281], ["Si", 0.7986, 0.1565, 0.8249], ["N", 0.6988, 0.3936, 0.6338], ["Ba", 0.404, 0.2528, 0.6992], ["O", 0.1805, 0.0517, 0.7211], ["N", 0.7711, 0.2638, 0.8576], ["Si", 0.7766, 0.5672, 0.3869], ["O", 0.3683, 0.9459, 0.4417], ["N", 0.9329, 0.6027, 0.4082], ["Si", 0.8114, 0.9775, 0.2639], ["Si", 0.7068, 0.9028, 0.5077], ["O", 0.7295, 0.67, 0.279], ["O", 0.2333, 0.4082, 0.2657], ["Si", 0.1935, 0.7281, 0.5721], ["O", 0.7993, 0.9735, 0.4609], ["Si", 0.9837, 0.4093, 0.5536], ["N", 0.5438, 0.7988, 0.4903], ["O", 0.7457, 0.8246, 0.6297], ["N", 0.152, 0.0574, 0.5494], ["O", 0.3627, 0.1121, 0.5017], ["N", 0.1953, 0.7825, 0.3776], ["Ba", 0.9535, 0.0746, 0.5972], ["Ba", 0.9774, 0.3419, 0.2641], ["Ba", 0.8342, 0.6044, 0.4991], ["O", 0.0323, 0.5712, 0.3196], ["O", 0.0984, 0.3519, 0.5497], ["O", 0.5195, 0.6743, 0.579], ["Si", 0.6452, 0.8497, 0.8406], ["N", 0.4175, 0.2407, 0.5957], ["O", 0.2246, 0.31, 0.7958], ["O", 0.5258, 0.7111, 0.3014], ["O", 0.7431, 0.0093, 0.8527], ["Si", 0.2175, 0.3861, 0.508], ["Ba", 0.4791, 0.4728, 0.3628], ["Si", 0.7925, 0.7725, 0.6813], ["O", 0.1891, 0.8396, 0.5349], ["N", 0.3146, 0.5715, 0.8195], ["O", 0.7335, 0.085, 0.3671], ["Si", 0.4653, 0.1007, 0.4595], ["N", 0.5276, 0.7586, 0.8842], ["N", 0.4747, 0.2572, 0.3175], ["O", 0.1365, 0.8346, 0.8446], ["O", 0.8747, 0.6871, 0.6611], ["O", 0.2747, 0.043, 0.3672], ["Si", 0.1827, 0.9656, 0.5087], ["O", 0.0924, 0.6158, 0.8043], ["H", 0.7174, 0.4388, 0.2212], ["H", 0.312, 0.4604, 0.2453], ["H", 0.5551, 0.5016, 0.2264], ["H", 0.5671, 0.3034, 0.2148], ["H", 0.3896, 0.3952, 0.8891], ["H", 0.1173, 0.9058, 0.8505], ["H", 0.544, 0.7966, 0.9187], ["H", 0.6973, 0.213, 0.883]]}, "structure_after_r2scan": {"lattice_angstrom": [[11.46, 0.0, 0.0], [-5.73, 9.924, 0.0], [0.0, 0.0, 27.216]], "sites_fractional": [["Mo", 0.1826, 0.7447, 0.0716], ["Se", 0.8503, 0.4113, 0.0095], ["Se", 0.8491, 0.4093, 0.1314], ["Mo", 0.3497, 0.0769, 0.0702], ["Se", 0.0173, 0.7438, 0.0095], ["Se", 0.0155, 0.7443, 0.1324], ["Mo", 0.1849, 0.2446, 0.0705], ["Se", 0.8495, 0.9098, 0.0092], ["Se", 0.8526, 0.912, 0.1312], ["Mo", 0.3494, 0.5764, 0.0715], ["Se", 0.0178, 0.2446, 0.0095], ["Se", 0.0169, 0.2438, 0.1314], ["Mo", 0.517, 0.9116, 0.0707], ["Se", 0.1841, 0.5797, 0.011], ["Se", 0.1827, 0.5775, 0.1327], ["Mo", 0.5179, 0.4116, 0.071], ["Se", 0.1838, 0.0777, 0.0091], ["Se", 0.1837, 0.0773, 0.1316], ["Mo", 0.6843, 0.7446, 0.0711], ["Se", 0.3518, 0.4122, 0.0099], ["Se", 0.35, 0.409, 0.1321], ["Mo", 0.85, 0.0769, 0.0702], ["Se", 0.5158, 0.743, 0.0108], ["Se", 0.5167, 0.7455, 0.1317], ["Mo", 0.684, 0.2426, 0.0699], ["Se", 0.3492, 0.9097, 0.0097], ["Se", 0.3507, 0.9119, 0.132], ["Mo", 0.8508, 0.578, 0.0707], ["Se", 0.5168, 0.2445, 0.0093], ["Se", 0.5172, 0.2424, 0.1304], ["Mo", 0.0171, 0.9107, 0.0702], ["Se", 0.6841, 0.5782, 0.0097], ["Se", 0.6857, 0.5786, 0.132], ["Mo", 0.0169, 0.4113, 0.0709], ["Se", 0.6832, 0.0759, 0.0088], ["Se", 0.6846, 0.0776, 0.1318], ["O", 0.9707, 0.9399, 0.7798], ["O", 0.8679, 0.5167, 0.2377], ["Si", 0.4912, 0.5381, 0.7062], ["Ba", 0.5371, 0.9123, 0.619], ["O", 0.2971, 0.6946, 0.7468], ["O", 0.5736, 0.1883, 0.7469], ["O", 0.6061, 0.1126, 0.4827], ["N", 0.9504, 0.7374, 0.3162], ["O", 0.9399, 0.9102, 0.6816], ["Ba", 0.2909, 0.6936, 0.301], ["N", 0.638, 0.574, 0.678], ["O", 0.6356, 0.3338, 0.5268], ["N", 0.4666, 0.0061, 0.3272], ["Si", 0.3644, 0.4257, 0.8051], ["Si", 0.8124, 0.7585, 0.3252], ["N", 0.4294, 0.4404, 0.8642], ["O", 0.6977, 0.5719, 0.5847], ["Ba", 0.1898, 0.4798, 0.6512], ["N", 0.4802, 0.4667, 0.7618], ["O", 0.5094, 0.9294, 0.72], ["O", 0.7152, 0.8551, 0.2288], ["N", 0.905, 0.6732, 0.7834], ["O", 0.7461, 0.7636, 0.8302], ["O", 0.4917, 0.1713, 0.413], ["O", 0.7171, 0.9682, 0.553], ["Ba", 0.7983, 0.3066, 0.4066], ["O", 0.3014, 0.2897, 0.5111], ["O", 0.955, 0.1007, 0.2493], ["O", 0.362, 0.4329, 0.6737], ["Si", 0.7008, 0.2279, 0.5235], ["N", 0.0728, 0.5481, 0.5549], ["Si", 0.4216, 0.1099, 0.3542], ["Ba", 0.1147, 0.7782, 0.7071], ["O", 0.1936, 0.2588, 0.3674], ["O", 0.8344, 0.9139, 0.3168], ["N", 0.8629, 0.318, 0.5095], ["N", 0.7167, 0.1391, 0.6742], ["Si", 0.6112, 0.3403, 0.3014], ["Si", 0.6101, 0.7112, 0.2566], ["O", 0.2223, 0.7269, 0.6303], ["O", 0.9656, 0.2136, 0.8134], ["Si", 0.7528, 0.2494, 0.6302], ["O", 0.0414, 0.159, 0.7253], ["Si", 0.4356, 0.672, 0.5271], ["O", 0.6854, 0.2443, 0.2997], ["Si", 0.083, 0.2633, 0.772], ["Ba", 0.9956, 0.0206, 0.4076], ["Ba", 0.0171, 0.4195, 0.8977], ["O", 0.7541, 0.766, 0.7366], ["N", 0.1195, 0.8951, 0.4555], ["N", 0.7455, 0.703, 0.381], ["Si", 0.309, 0.1731, 0.5461], ["O", 0.3193, 0.5216, 0.5087], ["Si", 0.2247, 0.8992, 0.4107], ["Si", 0.3842, 0.567, 0.8789], ["Si", 0.0263, 0.6785, 0.3599], ["Si", 0.4677, 0.7812, 0.7423], ["Ba", 0.2197, 0.2189, 0.2763], ["Si", 0.6722, 0.6997, 0.5812], ["O", 0.7583, 0.7765, 0.5322], ["O", 0.3432, 0.7341, 0.5488], ["O", 0.489, 0.6863, 0.7031], ["Si", 0.8459, 0.7807, 0.7846], ["Si", 0.2064, 0.5633, 0.7834], ["N", 0.6422, 0.1681, 0.5815], ["Si", 0.8796, 0.5722, 0.2913], ["Si", 0.0023, 0.6607, 0.8273], ["O", 0.5482, 0.8003, 0.792], ["N", 0.5865, 0.3845, 0.2421], ["O", 0.6728, 0.467, 0.4327], ["Si", 0.6339, 0.0851, 0.3173], ["Si", 0.0344, 0.0099, 0.7267], ["O", 0.0143, 0.3418, 0.3685], ["O", 0.1403, 0.3351, 0.4518], ["Si", 0.6369, 0.099, 0.7285], ["Si", 0.5784, 0.2821, 0.5838], ["O", 0.71, 0.0463, 0.2737], ["Ba", 0.5961, 0.8349, 0.3906], ["O", 0.9135, 0.3145, 0.6093], ["O", 0.124, 0.4178, 0.7507], ["O", 0.2787, 0.5234, 0.3866], ["O", 0.2744, 0.5261, 0.9203], ["O", 0.9168, 0.5617, 0.8708], ["Si", 0.7239, 0.5288, 0.6411], ["O", 0.7345, 0.0881, 0.7694], ["Ba", 0.1752, 0.6177, 0.4517], ["O", 0.5126, 0.5829, 0.221], ["Ba", 0.6806, 0.4157, 0.8164], ["Si", 0.1559, 0.3687, 0.3878], ["N", 0.7392, 0.4781, 0.3312], ["Si", 0.7959, 0.1285, 0.8243], ["N", 0.6978, 0.3717, 0.6317], ["Ba", 0.4039, 0.2298, 0.6975], ["O", 0.1791, 0.0247, 0.7179], ["N", 0.7718, 0.2375, 0.8575], ["Si", 0.7674, 0.5666, 0.3894], ["O", 0.3667, 0.9226, 0.441], ["N", 0.9256, 0.6005, 0.4082], ["Si", 0.8095, 0.9832, 0.2655], ["Si", 0.7027, 0.8785, 0.5047], ["O", 0.7171, 0.6711, 0.2789], ["O", 0.2099, 0.4382, 0.258], ["Si", 0.1937, 0.7008, 0.572], ["O", 0.8004, 0.959, 0.4603], ["Si", 0.9809, 0.3811, 0.5531], ["N", 0.5434, 0.7679, 0.4854], ["O", 0.7373, 0.7995, 0.6293], ["N", 0.1504, 0.0411, 0.5502], ["O", 0.3596, 0.0841, 0.504], ["N", 0.1873, 0.7658, 0.3759], ["Ba", 0.9415, 0.0487, 0.5953], ["Ba", 0.9451, 0.3315, 0.2646], ["Ba", 0.848, 0.5946, 0.5024], ["O", 0.0107, 0.5623, 0.3175], ["O", 0.0942, 0.3212, 0.5486], ["O", 0.5131, 0.6565, 0.5769], ["Si", 0.6422, 0.8207, 0.8399], ["N", 0.4177, 0.2329, 0.5926], ["O", 0.2215, 0.28, 0.7951], ["O", 0.5261, 0.7365, 0.2976], ["O", 0.7393, 0.9808, 0.8517], ["Si", 0.2101, 0.3613, 0.5055], ["Ba", 0.4405, 0.3965, 0.4076], ["Si", 0.789, 0.7486, 0.6799], ["O", 0.1701, 0.8125, 0.5422], ["N", 0.3092, 0.5409, 0.8202], ["O", 0.7141, 0.0844, 0.3659], ["Si", 0.461, 0.0757, 0.4605], ["N", 0.5261, 0.7268, 0.8837], ["N", 0.4558, 0.2555, 0.3266], ["O", 0.1342, 0.8092, 0.8409], ["O", 0.8716, 0.6645, 0.658], ["O", 0.2621, 0.0293, 0.3742], ["Si", 0.1752, 0.9395, 0.5124], ["O", 0.0875, 0.5856, 0.8042], ["H", 0.678, 0.4379, 0.2246], ["H", 0.2908, 0.483, 0.2381], ["H", 0.5345, 0.5095, 0.2272], ["H", 0.5292, 0.2995, 0.2223], ["H", 0.3851, 0.361, 0.8876], ["H", 0.1175, 0.8834, 0.8425], ["H", 0.549, 0.7574, 0.9191], ["H", 0.6942, 0.1871, 0.8816]]}, "definitions": "The barrier for holes is the channel's valence edge less the insulator's, and that for electrons is the insulator's conduction edge less the channel's. By our own rule, the glass's valence edge passes over one filled level for every 20 anions, which in oxides usually puts it 0.2 to 0.7 eV under the highest, and with nitrogen can put it further. Its conduction edge passes over up to as many empty levels that are spread over fewer than ten atoms.", "run_times": ["r²SCAN and HSE06 on the channel in our DFT code, 2 runs (3 to 12 atoms): 10 to 58 s each on 16 vCPUs (AMD EPYC).", "melt, quench and vibrations of the glass with PET-MAD, 6 runs (114 atoms): 2,363 to 2,524 s each on 4 vCPUs (AMD EPYC).", "r²SCAN relaxation of the glass in our DFT code, 6 runs (114 atoms): 222 to 1,171 s each on 16 vCPUs (AMD EPYC, Intel Xeon).", "levels of the glass in our DFT code, once with HSE06 and twice with dielectric-dependent PBE0, 6 runs (114 atoms): 201 to 452 s each on 16 vCPUs (AMD EPYC).", "melt and quench of the film with PET-MAD, 16 runs (143 atoms): 2,017 to 3,082 s each on 4 vCPUs (AMD EPYC).", "relaxation of the sheet on the film with PET-MAD and D3, 16 runs (179 atoms): 481 to 896 s each on 4 vCPUs (AMD EPYC).", "r²SCAN+rVV10 relaxation of the stack in our DFT code, 16 runs (179 atoms): 82 to 290 s each on 16 vCPUs (AMD EPYC, Intel Xeon)."]}